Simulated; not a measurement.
{"formula": "KYGa2I6", "space_group": "R3", "property": "relaxed structure and formation energy", "method": {"name": "r²SCAN+rVV10", "program": "our DFT code"}, "notes": ["The values with spin–orbit coupling rest on a further run, with no atom moved. All the others leave it out. In our tests on six compounds, our DFT code and VASP differed by 0.01 eV per atom on average in the coupling's effect on the formation energy.", "The hull is built from a list of measured and predicted phases of these elements, in the same method. Most of those were relaxed by a learned potential and then loosely by DFT, which in a few left the potential's cell as it was.", "In our tests the cohesive energies of 22 transition metals missed by 0.4 eV per atom on average, and a compound carries its elements' errors in proportion.", "A label such as Ga1 counts that element's sites, in the structure's order.", "Our list of phases has no other structure of this formula, so none was compared.", "The gap of a halide in r²SCAN+rVV10 is typically 25 to 35% too narrow, by our tests."], "structure": {"cell": {"a": 8.061, "c": 22.074}, "sites": [["K", "3a", 0, 0, 0], ["Y", "3a", 0, 0, 0.492], ["Ga", "3a", 0, 0, 0.3072], ["Ga", "3a", 0, 0, 0.8171], ["I", "9b", 0.005, 0.3152, 0.5667], ["I", "9b", 0.0312, 0.7175, 0.407]], "relaxed_in": "r²SCAN+rVV10", "before_relaxation": {"source": "a calculated one from the Alexandria database", "space_group": "R3", "cell": {"a": 8.268, "c": 22.497}, "sites": [["K", "3a", 0, 0, 0], ["Y", "3a", 0, 0, 0.4905], ["Ga", "3a", 0, 0, 0.3051], ["Ga", "3a", 0, 0, 0.8125], ["I", "9b", 0.0132, 0.3164, 0.5626], ["I", "9b", 0.0283, 0.725, 0.4047]]}}, "values": {"formation_energy_eV_per_atom": -1.069, "energy_above_hull_meV_per_atom": 100, "cohesive_energy_eV_per_atom": 3.07, "band_gap_eV": 2.3, "gap_is_direct": false, "least_direct_gap_eV": 2.36, "density_g_per_cm3": 4.13, "volume_Å3_per_atom": 41.41, "magnetic_order": "none", "formation_energy_with_spin_orbit_eV_per_atom": -1.053, "band_gap_with_spin_orbit_eV": 2.25, "least_direct_gap_with_spin_orbit_eV": 2.31, "dimensions_of_bonding": 3, "is_polar": true, "nearest_neighbours_Å": {"Y–I": 3.01, "Ga–I": 3.16, "K–I": 3.43}, "neighbours": {"K": "6 I (3 at 3.43 and 3 at 3.52 Å) [KI₆ octahedron, angles 85 to 99°]", "Y": "6 I (3 at 3.01 and 3 at 3.06 Å) [YI₆ octahedron, angles 86 to 94°]", "Ga1": "6 I (3 at 3.24 and 3 at 3.27 Å) [GaI₆ octahedron, angles 79 to 97°]", "Ga2": "6 I (3 at 3.16 and 3 at 3.30 Å) [GaI₆ octahedron, angles 81 to 94°]", "I1": "1 Y at 3.01 Å, 2 Ga at 3.24 and 3.30 Å and 1 K at 3.52 Å", "I2": "1 Y at 3.06 Å, 2 Ga at 3.16 and 3.27 Å and 1 K at 3.43 Å"}, "lowest_mixture_of_other_formulas": [{"formula": "KGaI3", "space_group": "P2_1/c", "share_of_atoms": 0.5, "formation_energy_eV_per_atom": -1.038, "structure_is_from": "OQMD"}, {"formula": "YI3", "space_group": "R-3", "share_of_atoms": 0.4, "formation_energy_eV_per_atom": -1.624, "structure_is_from": "the Materials Project"}, {"formula": "Ga", "share_of_atoms": 0.1}], "energy_above_that_mixture_meV_per_atom": 100}, "notes_on_the_results": {"notes": ["DFT reaches this structure both by itself and after a learned potential has taken the relaxation's first steps. No distortion of lower symmetry was looked for, except any that an order of spins or orbitals brings, so the crystal may be unstable against one.", "Through its 6 I, Y shares a face with 1 Ga, edges with 3 Ga, and corners with 3 Ga. Through its 6 I, Ga1 shares a face with 1 Y, and corners with 3 Y and 6 Ga (Ga–I–Ga 125 to 142°). Through its 6 I, Ga2 shares edges with 3 Y, and corners with 6 Ga (Ga–I–Ga 125 to 142°). That count leaves out K.", "The formation energy is relative to bcc K, hcp Y (ferromagnetic in r²SCAN+rVV10, unlike the real metal; the moments lower that metal by about 40 meV per Y atom), α-Ga and solid I₂.", "No moments survive from a start with parallel spins.", "The band gap is indirect, from Γ to the zone-boundary point k = (0.5, 0, 0.5). The least direct gap lies at Γ. Here k is in the reciprocal axes of the conventional cell."], "on_the_method": {"known_error": "On compounds with a large volume per atom in our tests, it missed measured formation enthalpies by 0.06 eV per atom and volumes by 1.7% on average. Its competing phases and elements may have used any of our builds. Put on one zero, their energies agreed within 0.13 meV per atom in nine of ten, but about one magnetic run in fifty ended in another state."}}, "run_times": {"relaxation_and_ground_state": ["The learned potential PET-MAD, first guess at the structure, which DFT may not use (10 atoms): 13 s on 4 vCPUs (Intel Xeon).", "Our DFT code, r²SCAN+rVV10 single point, 3 runs (10 atoms): from 8 s (16 k-points) to 23 s (25 k-points, spin-polarised) on 4 vCPUs (Intel Xeon), summing to 53 s.", "Our DFT code, r²SCAN+rVV10 relaxation, 2 runs (10 atoms): 13 s (16 k-points, 5 steps) and 22 s (25 k-points, 8 steps) on 4 vCPUs (Intel Xeon).", "Our DFT code, r²SCAN+rVV10 relaxation (10 atoms, 100 k-points, 2 steps): 10 s on 16 vCPUs (Intel Xeon).", "Our DFT code, r²SCAN+rVV10 single point with band energies (10 atoms, 25 k-points, bands at 44 k-points): 10 s on 16 vCPUs (Intel Xeon).", "Our DFT code, r²SCAN+rVV10 single point with band energies (10 atoms, 25 k-points, bands at 25 k-points): 24 s on 4 vCPUs (Intel Xeon).", "Our DFT code, r²SCAN+rVV10+SOC single point with band energies (10 atoms, 16 k-points, bands at 10 k-points): 10 s on 16 vCPUs (Intel Xeon).", "Together these used 16 vCPU-minutes."]}}